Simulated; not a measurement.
{"formula": "InN", "space_group": "F-43m", "property": "point defect", "of": {"defect": "Mn on In's site"}, "method": {"name": "r²SCAN supercell at one k-point, searched from several starting structures in PBEsol, corrected for its size, and set against HSE06's band edges", "program": "VASP 6.6.1, with our DFT code for the band edges and the permittivity, and pydefect 0.10.1 for the correction", "known_error": "Twenty-nine levels of Ti to Cu, nearly all in tetrahedral semiconductors, were 0.2 eV from measured ones on average, but both in gaps of over 3.5 eV were 0.8 too high; formation energies were 0.5 eV off for Schottky and Frenkel pairs, nearly all in halides, and a like calculation of neutral oxygen vacancies was 0.8 eV off; those tests had no host whose gap r²SCAN closes."}, "notes": ["Charges from +4 to 0 were calculated, in a supercell of 54 atoms whose images lie 10.6 Å apart. There, at one mean-value k-point, away from Γ, VASP relaxed 25 defect structures with PBEsol, and then, with r²SCAN, the best at each charge that the defect held. A relaxation stops, often at its first step in the second functional, once it is predicted to gain under 4 meV more in the first or 8 meV in the second, and that gain is counted. One that runs out of steps may have up to 50 meV left. The size correction (after Kumagai and Oba) uses a static permittivity of 12.7, from our DFT code's perturbation theory with r²SCAN. That functional gives this crystal next to no gap, so the permittivity is a rough one, from a coarse k-mesh that avoids the points of high symmetry, and with the response to a field in HSE06.", "Only the nearest neighbours are listed, so longer bonds may be left out."], "caution": "Some of these results are doubtful; see the notes after them.", "values": {"host_band_gap_eV": 0.47, "stable_charges": [2, 1], "further_charges_may_be_stable": true, "transition_levels": [{"charges": "+2/+1", "above_valence_band_eV": null, "below_conduction_band_eV": null}], "formation_energy_with_fermi_level_at_valence_band_top_eV": {"+2": -0.44, "+1": null}, "formation_energy_with_fermi_level_in_mid_gap_eV": 0.03, "growth_for_these_energies": {"chemical_potentials_from_elements_at_0_K_eV": {"Mn": -1.0, "In": 0.0}, "in_equilibrium_with": ["elemental In", "solid MnN from the Materials Project"]}, "unpaired_electrons": {"+2": 2}}, "structure": {"cell": {"a": 4.999}, "sites": [["In", "4a", 0, 0, 0], ["N", "4c", 0.25, 0.25, 0.25]], "relaxed_in": "r²SCAN", "starting_structure": "a calculated one from the Open Quantum Materials Database"}, "ground_state": {"method": "r²SCAN", "program": "our DFT code", "energy_above_hull_meV_per_atom": 13, "magnetic_order": "none"}, "notes_on_the_results": {"notes": ["Aligned by the mean electrostatic potential, HSE06's valence-band top lies 0.46 eV below r²SCAN's, and its conduction-band bottom level with r²SCAN's, whose gap is 0.00 eV with the supercell's settings. Since its bands meet or nearly do, r²SCAN's edges needn't be the same states as HSE06's, so whatever rests on them is rough. Unless it is said below, a deep level stays put while those edges move, so its depth changes by that edge's shift.", "The level (+2/+1) isn't given: a further electron may well be held like the one before it, but this method can't show how deeply. It isn't known whether the defect can turn negative.", "At a charge of +2, with two unpaired electrons and 85% of the atoms' spin on one Mn, it has 4 N at 1.84 Å, where In had 4 N at 2.16 Å.", "By these energies the crystal can't form from N₂ at 1000 K and 1 bar (−1.03 eV for N), so the growth that needs the least of that gas is taken, whether or not it is the best.", "Where Mn has a partly filled d or f shell, its levels are less sure, since r²SCAN misplaces such a shell. At a charge of +4 a state with two unpaired electrons lay lowest in PBEsol, but had some of its charge in a band. So the one that was kept, with no unpaired electrons, may be an excited state, and that charge more stable than it seems.", "These further numbers aren't settled. By r²SCAN's own states, at +4, +3, +2, +1 and 0, (+2/+1) lies 0.18 eV inside the conduction band, and (+1/0) lies 0.57 eV inside the conduction band.", "Whether a charge more negative than +1 is stable isn't known, since that turns on an energy that this method can't give.", "These numbers aren't settled, and are only for information. With the Fermi level at the valence-band top, the formation energy came out at 0.01 eV or less at a charge of +1 and 0.47 eV or less at 0. A bound isn't a run's energy, but that of the next charge with a weakly bound carrier added.", "With the Fermi level at the valence-band top, the formation energy is 0.61 eV at a charge of +4. By these runs that charge is never stable, and in a larger cell the defect may not keep it.", "Elemental Mn is taken as antiferromagnetic, body-centred cubic δ-Mn. That came out below α-Mn, the real form at room temperature, in the collinear magnetic orders that we calculated. With the Fermi level less than 0.22 eV above the valence-band top its energy is below zero, so it would form until it had pushed the Fermi level back.", "The remaining notes are on the crystal's structure and ground state.", "The crystal lies 13 meV per atom above another structure of this formula, a measured one (COD 1010169) in space group P6_3mc.", "The ground state's bands, in r²SCAN, touch or overlap only slightly, and that functional can close a real gap."]}, "run_times": {"this_property": ["Our DFT code, r²SCAN single point, 2 runs (2 atoms): 3 s (7×7×7 k-mesh) and 6 s (19×19×19 k-mesh) on 4 vCPUs (AMD EPYC).", "Our DFT code, HSE06 single point (2 atoms, 8×8×8 k-mesh): 4 s on 16 vCPUs (AMD EPYC).", "Our DFT code, HSE06 single point with band energies (2 atoms, 8×8×8 k-mesh, bands at 2 k-points): 9 s on 16 vCPUs (AMD EPYC).", "Our DFT code, r²SCAN single point with band energies (2 atoms, 8×8×8 k-mesh, bands at 4 k-points): 4 s on 4 vCPUs (AMD EPYC).", "Our DFT code, r²SCAN DFPT permittivity and Born charges with their ground state, stopped by an error (2 atoms, 6×6×6 k-mesh): 2 s on 16 vCPUs (AMD EPYC).", "Our DFT code, HSE06 DFPT permittivity and Born charges with their ground state (2 atoms, 6×6×6 k-mesh): 2.7 min on 16 vCPUs (Intel Xeon).", "Our DFT code, r²SCAN DFPT Γ-point phonons with their ground state (2 atoms, 6×6×6 k-mesh): 13 s on 4 vCPUs (AMD EPYC).", "pydefect, finite-size charge corrections, 24 runs: 2 to 3 s each on 4 vCPUs, summing to 52 s.", "Its runs, timed or not, include those on the perfect crystal, and any on an element, but not those behind its hull of competing phases."]}}